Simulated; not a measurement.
{"formula": "YRhSn", "space_group": "Pnma", "property": "orbital make-up of the electronic states", "method": {"name": "r²SCAN, with Löwdin's projections of the states", "program": "our DFT code", "known_error": "In our tests on 61 crystals, our DFT code and VASP agreed within 0.05 eV on a centre and 1 point on a share nine times in ten, but another choice of orbitals often changes a share by 10 to 60% of itself, and typically moves a centre by 0.1 eV, or by 0.3 for an early metal's d and 0.7 for a metal's p."}, "notes": ["Our DFT code projects the states on free atoms' orbitals, made orthogonal by Löwdin's method, and our own script averages over energy, so counts and shares are approximate.", "A shell's centre is the mean energy of the middle 80% of its filled states, over all its element's atoms, and its marks are the means around their 10% and 90% points. Its count includes its share of the bonds, so a formally empty shell has one too.", "Energies are from the Fermi level, and states are counted down to −12 eV, or −17 for Y 4d, Sn 5s and Sn 5p. A shell may have gaps between its marks, so its centre is a mean and needn't be a level. Weight in a distant band can pull a mark far out, and the centre too.", "Densities of states are of both spins, and are converged to about 5%, except beside narrow peaks and in dips. Those at the Fermi level are averaged over about 0.1 eV, so beside a steep edge they take in its tail.", "The rest of the states lies in shells that aren't named, such as most elements' outer s, or in no orbital, as between the atoms. Most metals' empty p shells aren't projected on, so their neighbours' counts and shares take in part of that weight.", "The d shell of Y is wide enough to take in part of the neighbours' states, so its weight in the filled states and at the Fermi level can be too high.", "These states are calculated without spin–orbit coupling, which would split Sn 5p."], "values": {"filled_shells": {"Y 4d": {"electrons_per_atom": 2.0, "centre_eV": -2.38, "lower_mark_eV": -6.3, "upper_mark_eV": -0.5}, "Rh 4d": {"electrons_per_atom": 8.5, "centre_eV": -2.44, "lower_mark_eV": -3.8, "upper_mark_eV": -1.3}, "Sn 5s": {"electrons_per_atom": 1.3, "centre_eV": -8.05, "lower_mark_eV": -9.2, "upper_mark_eV": -4.6}, "Sn 5p": {"electrons_per_atom": 2.8, "centre_eV": -3.02, "lower_mark_eV": -4.8, "upper_mark_eV": -0.6}}, "states_at_the_fermi_level_per_eV_per_atom": 0.52, "mean_states_per_eV_per_atom_in_ranges_from_the_fermi_level": {"−1.5 to 0 eV": 0.59, "−0.3 to 0 eV": 0.47, "0 to 0.3 eV": 0.58, "0 to 1.5 eV": 0.47}, "shares_at_the_fermi_level_percent": {"Y 4d": 32, "Sn 5p": 30, "Rh 4d": 27, "Sn 5s": 2, "the rest": 9}, "states_at_the_fermi_level_per_eV_per_atom_of_its_element": {"Y 4d": 0.5, "Rh 4d": 0.41, "Sn 5s": 0.033, "Sn 5p": 0.46}}, "structure": {"cell": {"a": 7.011, "b": 4.577, "c": 7.914}, "sites": [["Y", "4c", 0.0227, 0.25, 0.1896], ["Rh", "4c", 0.2723, 0.25, 0.9001], ["Sn", "4c", 0.1668, 0.25, 0.5747]], "relaxed_in": "r²SCAN", "starting_structure": "a calculated one from the Alexandria database"}, "ground_state": {"method": "r²SCAN", "program": "our DFT code", "energy_above_hull_meV_per_atom": 0, "magnetic_order": "none"}, "notes_on_the_results": {"notes": ["Within 1.5 eV of the Fermi level the density of states, per eV and atom and averaged over about 0.1 eV, is highest (0.86) at the upper end of that range. Within 1.5 eV of the Fermi level it is lowest (0.31) at +1.30 eV."]}, "run_times": {"this_property": ["Our DFT code, r²SCAN single point with density of states (12 atoms, 200 k-points, 1,260-point k-mesh for the density of states): 35 s on 16 vCPUs (AMD EPYC)."]}}